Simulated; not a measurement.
{"formula": "Y2IrGe2", "space_group": "P4/mbm", "property": "relaxed structure and formation energy", "method": {"name": "r²SCAN", "program": "dft", "known_error": "On alloys and other crystals with few anions or none in our tests, it missed measured formation enthalpies by 0.05 eV per atom and volumes by 1.5% on average. Its competing phases and elements may have used any of our builds. Put on one zero, their energies agreed within 0.13 meV per atom in nine of ten, but about one magnetic run in fifty ended in another state."}, "notes": ["A learned potential took the relaxation's first steps, and DFT finished it. No distortion of lower symmetry was looked for, except any that an order of spins or orbitals brings, so the crystal may be unstable against one.", "The values with spin–orbit coupling rest on a further run, with no atom moved. All the others leave it out.", "The hull is built from a list of measured and predicted phases of these elements, in the same method. Most of those were relaxed by a learned potential and then loosely by DFT, which in a few left the potential's cell as it was.", "In our tests the cohesive energies of 22 transition metals missed by 0.4 eV per atom on average, and a compound carries its elements' errors in proportion.", "The states at the Fermi level are averaged over about 0.1 eV.", "The formation energy is relative to hcp Y (ferromagnetic in r²SCAN, unlike the real metal; the moments lower that metal by about 40 meV per Y atom), fcc Ir and diamond Ge."], "caution": "Some of these results are doubtful; see the notes after them.", "structure": {"cell": {"a": 6.665, "c": 4.446}, "sites": [["Y", "4g", 0.1749, 0.6749, 0], ["Ir", "2b", 0, 0, 0.5], ["Ge", "4h", 0.3642, 0.8642, 0.5]], "relaxed_in": "r²SCAN", "before_relaxation": {"source": "a calculated one from the Open Quantum Materials Database", "space_group": "P4/mbm", "cell": {"a": 6.7, "c": 4.458}, "sites": [["Y", "4g", 0.1743, 0.6743, 0], ["Ir", "2b", 0, 0, 0.5], ["Ge", "4h", 0.3637, 0.8637, 0.5]]}}, "values": {"formation_energy_eV_per_atom": -0.969, "energy_above_hull_meV_per_atom": 49, "cohesive_energy_eV_per_atom": 5.59, "band_gap_eV": 0.0, "states_at_fermi_level_per_eV_per_atom": 0.46, "unenhanced_sommerfeld_coefficient_mJ_per_K2_per_mol_of_atoms": 1.08, "density_g_per_cm3": 8.67, "volume_Å3_per_atom": 19.75, "magnetic_order": "none", "formation_energy_with_spin_orbit_eV_per_atom": -0.964, "band_gap_with_spin_orbit_eV": 0.0, "states_at_fermi_level_with_spin_orbit_per_eV_per_atom": 0.47, "dimensions_of_bonding": 3, "is_polar": false, "nearest_neighbours_Å": {"Ge–Ge": 2.56, "Ir–Ge": 2.59, "Y–Ge": 2.85}, "neighbours": {"Y": "6 Ge (2 at 2.85 and 4 at 3.05 Å), 5 Y (1 at 3.30 and 4 at 3.48 Å) and 4 Ir at 3.32 Å", "Ir": "4 Ge at 2.59 Å and 8 Y at 3.32 Å", "Ge": "1 Ge at 2.56 Å, 2 Ir at 2.59 Å and 6 Y (2 at 2.85 and 4 at 3.05 Å)"}, "lowest_mixture_of_other_formulas": [{"formula": "Y3Ir2Ge3", "space_group": "Cmcm", "share_of_atoms": 0.8, "formation_energy_eV_per_atom": -1.017, "structure_is_by_analogy": true}, {"formula": "YGe", "space_group": "Cmcm", "share_of_atoms": 0.2, "formation_energy_eV_per_atom": -0.977, "structure_is_from": "the Materials Project"}], "energy_above_that_mixture_meV_per_atom": 40}, "notes_on_the_results": {"notes": ["In a separate calculation of its elastic constants at 0 K, a strain lowered the structure's energy, so it came out mechanically unstable. These values are for it undistorted.", "The crystal lies 49 meV per atom above another structure of this formula, one from Alexandria in space group C2/m. That structure has a formation energy of −1.018 eV per atom and 20.7 Å³ per atom, and is listed with 10 atoms in its primitive cell. On its own mesh of k-points, that structure's gap is zero in r²SCAN.", "No lower state came from starting with parallel spins."]}, "run_times": {"relaxation_and_ground_state": ["The learned potential PET-MAD, first guess at the structure, which DFT may not use (10 atoms): 10 s on 4 vCPUs (AMD EPYC).", "r²SCAN single point, 5 runs (10 atoms): from 12 s (160 k-points, light settings) to 22 s (432 k-points) on 4 vCPUs (Intel Xeon), summing to 90 s.", "r²SCAN relaxation (10 atoms, 192 k-points, 4 steps): 16 s on 4 vCPUs (Intel Xeon).", "r²SCAN single point with band energies (10 atoms, 216 k-points, bands at 128 k-points): 9 s on 16 vCPUs (AMD EPYC).", "r²SCAN single point with density of states (10 atoms, 108 k-points, 864-point k-mesh for the density of states): 21 s on 4 vCPUs (Intel Xeon).", "r²SCAN+SOC single point with density of states (10 atoms, 108 k-points, 864-point k-mesh for the density of states): 17 s on 16 vCPUs (AMD EPYC).", "Together these used 16 vCPU-minutes."]}}